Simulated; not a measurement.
{"formula": "TiNiSb", "space_group": "F-43m", "property": "electron–phonon coupling and superconductivity", "method": {"name": "An attempt at harmonic phonons and their coupling to the electrons by linear response in r²SCAN, without spin–orbit coupling, and then at the isotropic Eliashberg equations, with an assumed μ* of 0.13, the conventional value (arXiv:cond-mat/9604124), which we take at the phonons' root mean square energy", "program": "dft", "known_error": "In our tests on 39 superconductors it gave 0.3 to 5.5 times the measured transition temperature, and typically 1.3 times, on 20 its λ was typically 1.5 times the value inferred from experiment, and a few metals that hardly superconduct, or don't, got transitions of up to 12 K."}, "notes": ["Spin fluctuations are left out, and if they are strong here they would lower the transition, or remove it.", "In our test, V and two compounds of Ni got three to five times their measured transitions, and other crystals that are rich in V, Cr or Ni may too."], "caution": "Some of these results are doubtful; see the notes after them.", "structure": {"cell": {"a": 5.917}, "sites": [["Ti", "4a", 0, 0, 0], ["Ni", "4c", 0.25, 0.25, 0.25], ["Sb", "4b", 0.5, 0.5, 0.5]], "relaxed_in": "r²SCAN", "starting_structure": "a measured one from the Crystallography Open Database"}, "values": {"electron_phonon_coupling_lambda": null, "superconducting_temperature_K": null}, "ground_state": {"method": "r²SCAN", "program": "dft", "energy_above_hull_meV_per_atom": 52, "magnetic_order": "antiferromagnetic"}, "notes_on_the_results": {"notes": ["No value is given. The ground state has moments, which a run in PBEsol didn't keep, and this calculation is of the crystal without them.", "The run's numbers follow all the same. They may be far off.", "The DFT code relaxed the crystal again in r²SCAN, where its volume is 0.3% smaller. Linear response gave its harmonic phonons and their coupling to the electrons, on a mesh that stands for a supercell 13 Å wide. The electrons' smearing of 0.4 eV, with which the phonons were calculated, can hide a weak charge-density wave. For the sums over the Fermi surface, the phonons and their coupling were interpolated onto a much denser mesh.", "Coupling: λ = 0.48, with 1.00 states per eV per atom at r²SCAN's Fermi level. The phonons that couple have a logarithmic mean of 17.6 meV and a root mean square of 19.7 meV, so λ⟨ω²⟩ = 187 meV². That product goes inversely as the mass of the atoms that move, so it weighs light atoms most, and compares the strength of scattering only between crystals of like masses. The highest phonon is 31.2 meV.", "Phonons under 17.8 meV give half of λ. By wavevector, the 37% of the zone that couples most strongly gives half. The three lowest of the 9 branches give 46%. By the atoms that move, Ti gives 0.14, Ni gives 0.16 and Sb gives 0.18.", "Transition: the isotropic Eliashberg equations give 1.1 K with an assumed repulsion of μ* = 0.13 at the phonons' root mean square energy, 2.0 K with 0.10 and 0.53 K with 0.16. McMillan's formula gives 1.2 K, and Allen and Dynes's 1.3 K.", "The anisotropic equations, which let the gap vary over the Fermi surface as it can in a clean crystal, and follow the density of states away from the Fermi level, give 1.2 K. At a quarter of that temperature, the middle 90% of the states at the Fermi level have gaps of 0.14 to 0.20 meV, a spread of 35% of their mean.", "The coupling makes the electrons 1 + λ = 1.48 times as heavy, and with that their heat capacity over the temperature is γ = 10.43 mJ/(mol K²) per formula unit. The bands alone give a plasma energy of E = 3.6 eV and a Fermi speed of v = 0.30 × 10⁶ m/s, in the mean over directions. Without defects, the London penetration depth is then ħc√(1 + λ)/E = 66 nm. Mitrović's fit gives a superconducting gap of Δ = 0.168 meV for the isotropic transition, and so a coherence length of ħv/(πΔ(1 + λ)) = 249 nm.", "With an eighth of the points on the mesh for the Fermi surface, λ comes out within 1%, and the transition within 0.1 K. The full mesh's density of states is within 3% of the converged one. The phonons' own mesh wasn't refined. The phonons were calculated directly at none of the wavevectors that would double the primitive cell, so an instability there could be missed.", "The remaining notes are on the crystal's structure and ground state.", "Learned potentials relaxed some other structures of this formula and put them higher, and DFT didn't calculate them, so one may still be lower.", "DFT often gives a metal weak moments that the real one lacks, so this one's may not be real."]}, "run_times": {"this_property": ["r²SCAN single point (3 atoms, 6×6×6 k-mesh): 4 s on 4 vCPUs (AMD EPYC).", "r²SCAN relaxation, 2 runs (3 atoms): 7 s (9×9×9 k-mesh, 4 steps) and 10 s (16×16×16 k-mesh, 2 steps) on 4 vCPUs (AMD EPYC).", "r²SCAN DFPT electron–phonon coupling with its ground state, Boltzmann resistivity and Eliashberg equations (3 atoms, 9×9×9 k-mesh, 3×3×3 q-mesh, 24×24×24 fine k- and q-mesh): 4.5 min on 16 vCPUs (AMD EPYC).", "Together these used 73 vCPU-minutes."]}}